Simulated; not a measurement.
{"formula": "CaMgSnO4", "space_group": "Imma", "property": "electronic permittivity and Born charges", "method": {"name": "HSE06 perturbation theory, with the ions held, on the structure from r²SCAN", "program": "dft", "known_error": "In our tests of HSE06 on 19 crystals without moments, the electronic permittivity was typically 2% from the measured one, and at worst 35% too low."}, "notes": ["The indices and the reflectance, at normal incidence, hold well below the gap and above the vibrations, and the polarisability is by Clausius and Mossotti's relation. A single permittivity is a mean over directions, and the single index and the reflectance follow from the mean electronic permittivity. The principal indices are listed lowest first, and the birefringence is their spread.", "Tensors have x along a and y in the plane of a and b, and a Born tensor is that of the atom at its site's listed position, with a row for each direction of the field. An element's sites are numbered in the structure's order.", "The structure's stability wasn't tested in HSE06.", "The values leave out spin–orbit coupling.", "The remaining notes are on the crystal's structure and ground state.", "The gap in r²SCAN is typically 20 to 30% too narrow, by our tests."], "values": {"electronic_permittivity": 3.2, "refractive_index": 1.79, "principal_refractive_indices": [1.736, 1.795, 1.836], "birefringence": 0.1, "reflectance_below_the_gap": 0.08, "electronic_polarisability_Å3_per_formula_unit": 9.25, "electronic_permittivity_tensor": [[3.01, 0, 0], [0, 3.37, 0], [0, 0, 3.22]], "born_charges_e": [{"site": "Ca", "mean": 2.34, "tensor": [[2.48, 0, 0], [0, 2.17, 0], [0, 0, 2.38]]}, {"site": "Mg", "mean": 2.01, "tensor": [[2.07, 0, 0.51], [0, 1.96, 0], [0.64, 0, 1.99]]}, {"site": "Sn", "mean": 3.7, "tensor": [[2.92, 0, 0], [0, 4.58, 0.16], [0, 0.14, 3.6]]}, {"site": "O1", "mean": -1.94, "tensor": [[-1.61, 0, 0], [0, -2.0, 0.16], [0, 0.16, -2.23]]}, {"site": "O2", "mean": -2.08, "tensor": [[-2.13, 0, 0.14], [0, -2.36, 0], [0.15, 0, -1.76]]}]}, "structure": {"cell": {"a": 6.365, "b": 6.393, "c": 9.001}, "sites": [["Ca", "4e", 0, 0.25, 0.6356], ["Mg", "4c", 0.25, 0.25, 0.25], ["Sn", "4a", 0, 0, 0], ["O", "8h", 0, 0.0309, 0.2253], ["O", "8i", 0.2171, 0.25, 0.0088]], "relaxed_in": "r²SCAN", "starting_structure": "a calculated one from the Alexandria database"}, "ground_state": {"method": "r²SCAN", "program": "dft", "energy_above_hull_meV_per_atom": 68, "magnetic_order": "none"}, "run_times": {"this_property": ["HSE06 single point (14 atoms, 16 k-points): 10 s on 16 vCPUs (Intel Xeon).", "HSE06 DFPT permittivity and Born charges with their ground state (14 atoms, 16 k-points, 32-point k-mesh for the field's response in a reduced basis, 384-point k-mesh for the sum of the electric susceptibility, 2×2×2 k-mesh for the exact exchange in that response): 14 min on 16 vCPUs (AMD EPYC).", "Together these used 3.8 vCPU-hours."]}}